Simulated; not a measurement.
{"formula": "BaAu2F12", "space_group": "P-43m", "property": "infrared spectrum", "method": {"name": "r²SCAN, from the harmonic vibrations at Γ and the Born charges", "program": "dft", "known_error": "In our tests of r²SCAN on 200 measured infrared and Raman lines of 41 crystals, half of the frequencies were within 1.6% and nine in ten within 7%, soft ones worst, but no intensity was compared with a measurement."}, "notes": ["By symmetry, the optical modes are 10A1 + 14E, seen in Raman spectra alone; 26T2, seen in both Raman and infrared spectra; and 4A2 + 19T1, seen in neither.", "Only a few kinds of bond are examined in naming a mode's motion, so it may also stretch others.", "The lines are at their harmonic, transverse frequencies, and a negative one is imaginary. Stability away from Γ wasn't calculated. Intensities are areas, averaged over directions and for a mole of the formula as it's written. A relative one has the largest as 100, and is null where symmetry forbids the line. Only the main shares of the kinetic energy are given.", "The values leave out spin–orbit coupling.", "The remaining notes are on the crystal's structure and ground state.", "A real form can lie above another if it is made at high pressure or temperature. DFT can also misrank two forms, as r²SCAN puts rutile above anatase, and hcp Co above bcc.", "In our tests on compounds of Rh, Ir, Pd, Pt or Au with oxygen or a halogen, the gap in r²SCAN was typically 30 to 50% narrower than HSE06's, which may itself be too wide.", "With spin–orbit coupling a gap in r²SCAN is usually too narrow, so it needn't be nearer the real one than the gap without."], "caution": "Some of these results are doubtful; see the notes after them.", "values": {"infrared_active_lines": 26, "strongest_line_cm-1": null, "as_calculated_for_the_unstable_structure": {"strongest_line_cm-1": 583, "its_intensity_km_per_mol": 379, "total_intensity_km_per_mol": 1992, "highest_polar_longitudinal_frequency_cm-1": 677, "lines": [{"frequency_cm-1": -55, "symmetry": "T1", "relative_intensity": null, "raman_active": false, "kinetic_energy": "F 98%", "motion": "turns AuF₆ groups"}, {"frequency_cm-1": -53, "symmetry": "A2", "relative_intensity": null, "raman_active": false, "kinetic_energy": "F 100%", "motion": "turns AuF₆ groups"}, {"frequency_cm-1": -43, "symmetry": "T1", "relative_intensity": null, "raman_active": false, "kinetic_energy": "F 80%, Au 16%", "motion": "turns AuF₆ groups"}, {"frequency_cm-1": -33, "symmetry": "T2", "relative_intensity": 0, "raman_active": true, "kinetic_energy": "F 76%, Au 16%", "motion": "turns AuF₆ groups"}, {"frequency_cm-1": -15, "symmetry": "E", "relative_intensity": null, "raman_active": true, "kinetic_energy": "F 84%, Au 16%", "motion": "turns AuF₆ groups"}, {"frequency_cm-1": 18, "symmetry": "T2", "relative_intensity": 2, "raman_active": true, "kinetic_energy": "F 64%, Ba 19%, Au 17%"}, {"frequency_cm-1": 33, "symmetry": "T1", "relative_intensity": null, "raman_active": false, "kinetic_energy": "Au 56%, F 36%", "motion": "shifts AuF₆ groups"}, {"frequency_cm-1": 34, "symmetry": "E", "relative_intensity": null, "raman_active": true, "kinetic_energy": "Au 59%, F 41%", "motion": "shifts AuF₆ groups"}, {"frequency_cm-1": 39, "symmetry": "T2", "relative_intensity": 0, "raman_active": true, "kinetic_energy": "Au 49%, F 41%", "motion": "shifts AuF₆ groups"}, {"frequency_cm-1": 44, "symmetry": "T1", "relative_intensity": null, "raman_active": false, "kinetic_energy": "Ba 51%, Au 28%, F 21%"}, {"frequency_cm-1": 50, "symmetry": "T2", "relative_intensity": 4, "raman_active": true, "kinetic_energy": "Ba 42%, F 41%, Au 17%"}, {"frequency_cm-1": 51, "symmetry": "E", "relative_intensity": null, "raman_active": true, "kinetic_energy": "F 85%, Au 15%", "motion": "turns AuF₆ groups"}, {"frequency_cm-1": 55, "symmetry": "T1", "relative_intensity": null, "raman_active": false, "kinetic_energy": "F 90%", "motion": "turns AuF₆ groups"}, {"frequency_cm-1": 57, "symmetry": "A1", "relative_intensity": null, "raman_active": true, "kinetic_energy": "Au 64%, F 36%", "motion": "shifts AuF₆ groups"}, {"frequency_cm-1": 64, "symmetry": "T2", "relative_intensity": 4, "raman_active": true, "kinetic_energy": "Au 50%, F 32%, Ba 18%", "motion": "shifts AuF₆ groups"}, {"frequency_cm-1": 69, "symmetry": "T2", "relative_intensity": 5, "raman_active": true, "kinetic_energy": "Ba 37%, Au 35%, F 28%"}, {"frequency_cm-1": 73, "symmetry": "T1", "relative_intensity": null, "raman_active": false, "kinetic_energy": "F 99%", "motion": "turns AuF₆ groups"}, {"frequency_cm-1": 76, "symmetry": "A1", "relative_intensity": null, "raman_active": true, "kinetic_energy": "Au 64%, F 36%", "motion": "shifts AuF₆ groups"}, {"frequency_cm-1": 84, "symmetry": "A2", "relative_intensity": null, "raman_active": false, "kinetic_energy": "F 100%", "motion": "turns AuF₆ groups"}, {"frequency_cm-1": 85, "symmetry": "T2", "relative_intensity": 26, "raman_active": true, "kinetic_energy": "Ba 71%, F 20%"}, {"frequency_cm-1": 93, "symmetry": "E", "relative_intensity": null, "raman_active": true, "kinetic_energy": "F 61%, Au 39%", "motion": "shifts AuF₆ groups"}, {"frequency_cm-1": 94, "symmetry": "T1", "relative_intensity": null, "raman_active": false, "kinetic_energy": "F 49%, Ba 30%, Au 22%"}, {"frequency_cm-1": 129, "symmetry": "T2", "relative_intensity": 16, "raman_active": true, "kinetic_energy": "Ba 71%, F 21%"}, {"frequency_cm-1": 182, "symmetry": "E", "relative_intensity": null, "raman_active": true, "kinetic_energy": "F 100%", "motion": "bends AuF₆ groups"}, {"frequency_cm-1": 182, "symmetry": "T1", "relative_intensity": null, "raman_active": false, "kinetic_energy": "F 100%", "motion": "bends AuF₆ groups"}, {"frequency_cm-1": 186, "symmetry": "T2", "relative_intensity": 0, "raman_active": true, "kinetic_energy": "F 100%", "motion": "bends AuF₆ groups"}, {"frequency_cm-1": 192, "symmetry": "A1", "relative_intensity": null, "raman_active": true, "kinetic_energy": "F 100%", "motion": "bends AuF₆ groups"}, {"frequency_cm-1": 197, "symmetry": "T2", "relative_intensity": 0, "raman_active": true, "kinetic_energy": "F 98%", "motion": "bends AuF₆ groups"}, {"frequency_cm-1": 202, "symmetry": "T2", "relative_intensity": 0, "raman_active": true, "kinetic_energy": "F 99%", "motion": "bends AuF₆ groups"}, {"frequency_cm-1": 203, "symmetry": "T2", "relative_intensity": 1, "raman_active": true, "kinetic_energy": "F 98%", "motion": "bends AuF₆ groups"}, {"frequency_cm-1": 205, "symmetry": "T1", "relative_intensity": null, "raman_active": false, "kinetic_energy": "F 98%", "motion": "bends AuF₆ groups"}, {"frequency_cm-1": 208, "symmetry": "E", "relative_intensity": null, "raman_active": true, "kinetic_energy": "F 99%", "motion": "bends AuF₆ groups"}, {"frequency_cm-1": 214, "symmetry": "A1", "relative_intensity": null, "raman_active": true, "kinetic_energy": "F 95%", "motion": "bends AuF₆ groups"}, {"frequency_cm-1": 215, "symmetry": "A2", "relative_intensity": null, "raman_active": false, "kinetic_energy": "F 100%", "motion": "bends AuF₆ groups"}, {"frequency_cm-1": 219, "symmetry": "T1", "relative_intensity": null, "raman_active": false, "kinetic_energy": "F 100%", "motion": "bends AuF₆ groups"}, {"frequency_cm-1": 222, "symmetry": "T1", "relative_intensity": null, "raman_active": false, "kinetic_energy": "F 99%", "motion": "bends AuF₆ groups"}, {"frequency_cm-1": 222, "symmetry": "E", "relative_intensity": null, "raman_active": true, "kinetic_energy": "F 100%", "motion": "bends AuF₆ groups"}, {"frequency_cm-1": 223, "symmetry": "T2", "relative_intensity": 0, "raman_active": true, "kinetic_energy": "F 100%", "motion": "bends AuF₆ groups"}, {"frequency_cm-1": 235, "symmetry": "T1", "relative_intensity": null, "raman_active": false, "kinetic_energy": "F 100%", "motion": "bends AuF₆ groups"}, {"frequency_cm-1": 239, "symmetry": "T1", "relative_intensity": null, "raman_active": false, "kinetic_energy": "F 98%", "motion": "bends AuF₆ groups"}, {"frequency_cm-1": 242, "symmetry": "A2", "relative_intensity": null, "raman_active": false, "kinetic_energy": "F 100%", "motion": "bends AuF₆ groups"}, {"frequency_cm-1": 244, "symmetry": "T2", "relative_intensity": 3, "raman_active": true, "kinetic_energy": "F 96%", "motion": "bends AuF₆ groups"}, {"frequency_cm-1": 249, "symmetry": "E", "relative_intensity": null, "raman_active": true, "kinetic_energy": "F 100%", "motion": "bends AuF₆ groups"}, {"frequency_cm-1": 252, "symmetry": "T2", "relative_intensity": 3, "raman_active": true, "kinetic_energy": "F 81%, Au 19%", "motion": "bends AuF₆ groups"}, {"frequency_cm-1": 255, "symmetry": "A1", "relative_intensity": null, "raman_active": true, "kinetic_energy": "F 81%, Au 19%", "motion": "bends AuF₆ groups"}, {"frequency_cm-1": 261, "symmetry": "E", "relative_intensity": null, "raman_active": true, "kinetic_energy": "F 80%, Au 20%", "motion": "bends AuF₆ groups"}, {"frequency_cm-1": 266, "symmetry": "T1", "relative_intensity": null, "raman_active": false, "kinetic_energy": "F 85%, Au 15%", "motion": "bends AuF₆ groups"}, {"frequency_cm-1": 267, "symmetry": "T2", "relative_intensity": 0, "raman_active": true, "kinetic_energy": "F 84%, Au 16%", "motion": "bends AuF₆ groups"}, {"frequency_cm-1": 272, "symmetry": "T1", "relative_intensity": null, "raman_active": false, "kinetic_energy": "F 83%, Au 17%", "motion": "bends AuF₆ groups"}, {"frequency_cm-1": 273, "symmetry": "T2", "relative_intensity": 13, "raman_active": true, "kinetic_energy": "F 83%, Au 17%", "motion": "bends AuF₆ groups"}, {"frequency_cm-1": 277, "symmetry": "E", "relative_intensity": null, "raman_active": true, "kinetic_energy": "F 84%, Au 16%", "motion": "bends AuF₆ groups"}, {"frequency_cm-1": 289, "symmetry": "T2", "relative_intensity": 5, "raman_active": true, "kinetic_energy": "F 81%, Au 18%", "motion": "bends AuF₆ groups"}, {"frequency_cm-1": 305, "symmetry": "A1", "relative_intensity": null, "raman_active": true, "kinetic_energy": "F 86%", "motion": "bends AuF₆ groups"}, {"frequency_cm-1": 548, "symmetry": "T2", "relative_intensity": 94, "raman_active": true, "kinetic_energy": "F 94%", "motion": "stretches Au–F antisymmetrically"}, {"frequency_cm-1": 549, "symmetry": "T1", "relative_intensity": null, "raman_active": false, "kinetic_energy": "F 94%", "motion": "stretches Au–F antisymmetrically"}, {"frequency_cm-1": 554, "symmetry": "E", "relative_intensity": null, "raman_active": true, "kinetic_energy": "F 94%", "motion": "stretches Au–F antisymmetrically"}, {"frequency_cm-1": 559, "symmetry": "T2", "relative_intensity": 64, "raman_active": true, "kinetic_energy": "F 94%", "motion": "stretches Au–F"}, {"frequency_cm-1": 566, "symmetry": "A1", "relative_intensity": null, "raman_active": true, "kinetic_energy": "F 94%", "motion": "stretches Au–F"}, {"frequency_cm-1": 575, "symmetry": "T1", "relative_intensity": null, "raman_active": false, "kinetic_energy": "F 95%", "motion": "stretches Au–F antisymmetrically"}, {"frequency_cm-1": 583, "symmetry": "T2", "relative_intensity": 100, "raman_active": true, "kinetic_energy": "F 96%", "motion": "stretches Au–F"}, {"frequency_cm-1": 604, "symmetry": "T2", "relative_intensity": 0, "raman_active": true, "kinetic_energy": "F 98%", "motion": "stretches Au–F"}, {"frequency_cm-1": 608, "symmetry": "E", "relative_intensity": null, "raman_active": true, "kinetic_energy": "F 99%", "motion": "stretches Au–F antisymmetrically"}, {"frequency_cm-1": 612, "symmetry": "A1", "relative_intensity": null, "raman_active": true, "kinetic_energy": "F 99%", "motion": "stretches Au–F symmetrically"}, {"frequency_cm-1": 649, "symmetry": "T2", "relative_intensity": 52, "raman_active": true, "kinetic_energy": "F 89%", "motion": "stretches Au–F"}, {"frequency_cm-1": 652, "symmetry": "A1", "relative_intensity": null, "raman_active": true, "kinetic_energy": "F 88%", "motion": "stretches Au–F"}, {"frequency_cm-1": 653, "symmetry": "T1", "relative_intensity": null, "raman_active": false, "kinetic_energy": "F 88%", "motion": "stretches Au–F antisymmetrically"}, {"frequency_cm-1": 654, "symmetry": "E", "relative_intensity": null, "raman_active": true, "kinetic_energy": "F 88%", "motion": "stretches Au–F antisymmetrically"}, {"frequency_cm-1": 654, "symmetry": "T2", "relative_intensity": 49, "raman_active": true, "kinetic_energy": "F 88%", "motion": "stretches Au–F antisymmetrically"}, {"frequency_cm-1": 660, "symmetry": "T2", "relative_intensity": 59, "raman_active": true, "kinetic_energy": "F 87%", "motion": "stretches Au–F antisymmetrically"}, {"frequency_cm-1": 661, "symmetry": "T1", "relative_intensity": null, "raman_active": false, "kinetic_energy": "F 87%", "motion": "stretches Au–F antisymmetrically"}, {"frequency_cm-1": 669, "symmetry": "T2", "relative_intensity": 25, "raman_active": true, "kinetic_energy": "F 85%", "motion": "stretches Au–F antisymmetrically"}, {"frequency_cm-1": 677, "symmetry": "A1", "relative_intensity": null, "raman_active": true, "kinetic_energy": "F 84%, Au 16%", "motion": "stretches Au–F antisymmetrically"}, {"frequency_cm-1": 681, "symmetry": "E", "relative_intensity": null, "raman_active": true, "kinetic_energy": "F 84%, Au 16%", "motion": "stretches Au–F antisymmetrically"}]}}, "structure": {"cell": {"a": 10.267}, "sites": [["Ba", "1a", 0, 0, 0], ["Ba", "3d", 0.5, 0, 0], ["Au", "4e", 0.2141, 0.2141, 0.2141], ["Au", "4e", 0.7164, 0.7164, 0.7164], ["F", "12i", 0.0858, 0.0858, 0.2654], ["F", "12i", 0.1578, 0.1578, 0.6496], ["F", "12i", 0.3356, 0.3356, 0.1507], ["F", "12i", 0.4049, 0.4049, 0.7804]], "relaxed_in": "r²SCAN", "starting_structure": "a measured one from the Crystallography Open Database"}, "ground_state": {"method": "r²SCAN", "program": "dft", "energy_above_hull_meV_per_atom": 39, "magnetic_order": "none"}, "notes_on_the_results": {"notes": ["The second strongest line, at 548 cm⁻¹, is 94% as strong as the strongest, so a small error could make them change places. No line or strength counts as a value, since the structure is unstable.", "The Born charges, as means over directions and each element's atoms, are 2.84 for Ba, 2.76 for Au and −0.70 for F. A line's dipole needn't follow from the mean Born charges, since their principal values run from 2.49 to 3.65 for Ba and from −2.04 to −0.18 for F.", "An imaginary frequency means that in r²SCAN the crystal would distort along that vibration. Moving the atoms along the vibration at 55i cm⁻¹ would lower the space group to P-4, R3 or Cm, or further, depending on how its components are combined.", "The remaining notes are on the crystal's structure and ground state.", "The crystal's relaxation moved far from the starting structure.", "Its volume ends 12% larger than in the measured structure from which it began, which is beyond the usual error.", "The crystal lies 39 meV per atom above another structure of this formula, one built by analogy with a form of BaSb₂F₁₂, in space group P1.", "The ground state's band edges weren't searched for again with spin–orbit coupling, so its gap with that may be too wide."]}, "run_times": {"this_property": ["r²SCAN DFPT Γ-point phonons, permittivity and Born charges with their ground state (60 atoms, 3×3×3 k-mesh, further k-points of its own for the field's response): 8.0 min on 16 vCPUs (AMD EPYC)."]}}